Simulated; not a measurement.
{"formula": "YCoCuGe2", "space_group": "I-4m2", "property": "relaxed structure and formation energy", "method": {"name": "r²SCAN", "program": "dft", "known_error": "On magnetic metals in our tests, it missed measured formation enthalpies by 0.08 eV per atom and volumes by 2% on average. Its competing phases and elements may have used any of our builds. Put on one zero, their energies agreed within 0.13 meV per atom in nine of ten, but about one magnetic run in fifty ended in another state."}, "notes": ["A learned potential took the relaxation's first steps, and DFT finished it. No distortion of lower symmetry was looked for, except any that an order of spins or orbitals brings, so the crystal may be unstable against one.", "The hull is built from a list of measured and predicted phases of these elements, in the same method. Most of those were relaxed by a learned potential and then loosely by DFT, which in a few left the potential's cell as it was.", "In our tests the cohesive energies of 22 transition metals missed by 0.4 eV per atom on average, and a compound carries its elements' errors in proportion.", "The states at the Fermi level are averaged over about 0.1 eV.", "The formation energy is relative to hcp Y (ferromagnetic in r²SCAN, unlike the real metal; the moments lower that metal by about 40 meV per Y atom), ferromagnetic fcc Co (lower in r²SCAN than its usual form), fcc Cu and diamond Ge.", "Our list of phases has no other structure of this formula, so none was compared.", "r²SCAN puts the magnetic metals Cr, Fe and Co too low in energy beside many of their compounds, so one that has been made can seem unstable, most of all where that element is among its competing phases. In our tests, the formation energies of CoSb, Co₂P, Zr₂Co, HfCo₂, FeGe, FeSi and Cr₃Si lay about 0.1 to 0.2 eV per atom above measured ones, but those of Pt's alloys with Cr or Fe (CrPt₃, FePt, FePt₃ and Fe₃Pt) lay about as far below.", "r²SCAN can give a metal moments that are too large, or that the real one lacks, and can choose the wrong order."], "caution": "Some of these results are doubtful; see the notes after them.", "structure": {"cell": {"a": 4.007, "c": 10.214}, "sites": [["Y", "2a", 0, 0, 0], ["Co", "2c", 0, 0.5, 0.25], ["Cu", "2d", 0, 0.5, 0.75], ["Ge", "4e", 0, 0, 0.378]], "relaxed_in": "r²SCAN", "before_relaxation": {"source": "a calculated one from the Alexandria database", "space_group": "I-4m2", "cell": {"a": 4.06, "c": 10.071}, "sites": [["Y", "2a", 0, 0, 0], ["Co", "2c", 0, 0.5, 0.25], ["Cu", "2d", 0, 0.5, 0.75], ["Ge", "4e", 0, 0, 0.3746]]}}, "values": {"formation_energy_eV_per_atom": -0.529, "energy_above_hull_meV_per_atom": 25, "cohesive_energy_eV_per_atom": 4.63, "band_gap_eV": 0.0, "states_at_fermi_level_per_eV_per_atom": 0.3, "unenhanced_sommerfeld_coefficient_mJ_per_K2_per_mol_of_atoms": 0.71, "density_g_per_cm3": 7.22, "volume_Å3_per_atom": 16.4, "magnetic_order": "ferromagnetic", "kind_of_order_is_decided_in_this_method": false, "net_moment_μB_per_formula_unit": 1.59, "dimensions_of_bonding": 3, "is_polar": false, "nearest_neighbours_Å": {"Co–Ge": 2.39, "Cu–Ge": 2.39, "Y–Ge": 3.1}, "neighbours": {"Y": "8 Ge at 3.10 Å, 4 Co at 3.25 Å and 4 Cu at 3.25 Å", "Co": "4 Ge at 2.39 Å, 4 Cu at 2.83 Å and 4 Y at 3.25 Å", "Cu": "4 Ge at 2.39 Å, 4 Co at 2.83 Å and 4 Y at 3.25 Å", "Ge": "2 Co at 2.39 Å, 2 Cu at 2.39 Å, 1 Ge at 2.49 Å and 4 Y at 3.10 Å"}, "lowest_mixture_of_other_formulas": [{"formula": "YCo2Ge2", "space_group": "I4/mmm", "share_of_atoms": 0.5, "formation_energy_eV_per_atom": -0.557, "structure_is_from": "the Materials Project"}, {"formula": "YCu2Ge2", "space_group": "I4/mmm", "share_of_atoms": 0.5, "formation_energy_eV_per_atom": -0.552, "structure_is_from": "the Materials Project"}], "energy_above_that_mixture_meV_per_atom": 25}, "notes_on_the_results": {"notes": ["The magnetic order is undecided, since the lowest states are too close to rank with confidence."]}, "run_times": {"relaxation_and_ground_state": ["The learned potential PET-OMat, first guess at the structure, which DFT may not use (5 atoms): 12 s on 4 vCPUs (AMD EPYC).", "r²SCAN single point, 8 runs: from 6 s (5 atoms, 128 k-points, spin-polarised) to 37 s (10 atoms, 256 k-points, spin-polarised, light settings) on 4 vCPUs (AMD EPYC), summing to 2.6 min.", "r²SCAN single point, 4 runs (spin-polarised): from 13 s (10 atoms, 288 k-points, light settings) to 46 s (20 atoms, 288 k-points) on 16 vCPUs (AMD EPYC), summing to 1.8 min.", "r²SCAN relaxation (5 atoms, 512 k-points, spin-polarised, 6 steps): 29 s on 4 vCPUs (AMD EPYC).", "r²SCAN relaxation, 3 runs (spin-polarised): from 25 s (10 atoms, 240 k-points, 5 steps) to 60 s (20 atoms, 288 k-points, 4 steps) on 16 vCPUs (AMD EPYC), summing to 2.0 min.", "r²SCAN single point with band energies (5 atoms, 1,152 k-points, bands at 284 k-points, spin-polarised): 19 s on 16 vCPUs (AMD EPYC).", "Together these used 79 vCPU-minutes."]}}